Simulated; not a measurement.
{"formula": "Pd6Au3Sb", "space_group": "P2_1/m", "property": "Bader charges", "method": {"name": "r²SCAN, with Bader's analysis of the density", "program": "our DFT code", "known_error": "In our tests on over 100 crystals, our DFT code's and VASP's mean charges of an element differed by 0.01 e in the median, and by about 0.3 e at most, in perchlorates, where our DFT code's match a calculation with all the electrons."}, "notes": ["Sites are numbered by element in the order of the structure's list, and are given only where an element's atoms differ by 0.05 e or more.", "A Bader charge is not an oxidation state: in a salt it's usually smaller, and in an alloy it also counts how the atoms share the space.", "Our own script averages the atoms' charges, and gives any maximum of the density on a bond between two like atoms of a non-metal or metalloid to those atoms.", "Electrons between the atoms, as in an electride, count as an atom's unless the density has a maximum there.", "The values leave out spin–orbit coupling."], "structure": {"cell": {"a": 8.744, "b": 4.1, "c": 9.141, "beta": 94.85}, "sites": [["Pd", "2e", 0.0446, 0.25, 0.4012], ["Pd", "2e", 0.2596, 0.25, 0.0025], ["Pd", "2e", 0.3376, 0.25, 0.3099], ["Pd", "2e", 0.453, 0.25, 0.5975], ["Pd", "2e", 0.6268, 0.25, 0.1791], ["Pd", "2e", 0.863, 0.25, 0.7965], ["Au", "2e", 0.1602, 0.25, 0.7014], ["Au", "2e", 0.75, 0.25, 0.4958], ["Au", "2e", 0.945, 0.25, 0.1], ["Sb", "2e", 0.5796, 0.25, 0.8655]], "relaxed_in": "r²SCAN", "starting_structure": "a calculated one from the Alexandria database"}, "values": {"mean_charges_e": {"Pd": -0.06, "Au": -0.13, "Sb": 0.71}, "charges_of_unlike_sites_e": {"Pd1": 0.06, "Pd2": -0.09, "Pd3": -0.1, "Pd4": -0.05, "Pd5": -0.11, "Pd6": -0.03}, "mean_basin_volumes_Å3": {"Pd": 15.5, "Au": 17.8, "Sb": 16.7}}, "ground_state": {"method": "r²SCAN", "program": "our DFT code", "energy_above_hull_meV_per_atom": 14, "magnetic_order": "none"}, "run_times": {"this_property": ["Our DFT code, r²SCAN single point with Bader charges (20 atoms, 300 k-points): 51 s on 16 vCPUs (Intel Xeon)."]}}